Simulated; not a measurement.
{"formula": "YMn12C6", "space_group": "R-3m", "property": "magnetic ground state among collinear orders", "method": {"name": "r²SCAN", "program": "dft", "known_error": "On metals of V to Ni other than oxides and halides in our tests, it told rightly whether a magnet has a net moment or is an antiferromagnet in 82 of 96, made strong magnets' net moments 14% too large on average, and gave moments to 13 of 22 that have no magnetic order. Its competing phases and elements may have used any of our builds. Put on one zero, their energies agreed within 0.13 meV per atom in nine of ten, but about one magnetic run in fifty ended in another state."}, "notes": ["The moments are spins alone, and a site's is that within a sphere whose radius is about 0.4 of its atom's shortest bond.", "A label such as Mn1 counts that element's sites, in the structure's order.", "Plain r²SCAN's moments in the antiferromagnetic metals that we tested were about right where the measured ones are large, but 1 to 2 μB too high where those are about 2 μB or less. Plain r²SCAN also gives moments, small or large, to many metals that have no magnetic order."], "caution": "Some of these results are doubtful; see the notes after them.", "values": {"magnetic_order": "antiferromagnetic", "kind_of_order_is_decided_in_this_method": false, "net_moment_μB_per_formula_unit": 0.0, "site_moments_μB": {"Mn1": [1.23, -1.23], "Mn2": [2.59, -2.59], "C": [0.05, -0.05]}, "list_of_orders": [{"order": "the ground state's order (spins opposed in none of the Mn1–Mn1 pairs at 2.44 Å, none of the Mn1–Mn2 pairs at 2.46 Å and all of the Mn1–Mn1 pairs at 2.53 Å)", "energy_meV_per_magnetic_atom": -18.9}, {"order": "spins opposed in none of the Mn1–Mn1 pairs at 2.44 Å, all of the Mn1–Mn2 pairs at 2.46 Å and none of the Mn1–Mn1 pairs at 2.53 Å", "energy_meV_per_magnetic_atom": -17.6}, {"order": "parallel spins", "energy_meV_per_magnetic_atom": 0}, {"order": "spins opposed in all of the Mn1–Mn1 pairs at 2.44 Å, 5/6 of the Mn1–Mn2 pairs at 2.46 Å and 2/3 of the Mn1–Mn1 pairs at 2.53 Å", "energy_meV_per_magnetic_atom": 22}]}, "structure": {"cell": {"a": 9.394, "c": 7.606}, "sites": [["Y", "3a", 0, 0, 0], ["Mn", "18g", 0.3667, 0, 0.5], ["Mn", "18h", 0.0901, 0.9099, 0.3646], ["C", "18h", 0.1512, 0.8488, 0.6252]], "relaxed_in": "r²SCAN", "starting_structure": "a calculated one from the Alexandria database"}, "ground_state": {"method": "r²SCAN", "program": "dft", "energy_above_hull_meV_per_atom": 158}, "notes_on_the_results": {"notes": ["By their coarse meshes of k-points, the list's energies can be several meV off.", "The magnetic order is undecided, since the lowest states are too close to rank with confidence. One of them has a net moment of 8.0 μB per formula unit, and the values are for another. Spins are parallel out to 2.49 Å, and opposed in all of the Mn1–Mn2 pairs at 2.52 Å and in 1/5 of the Mn2–Mn2 pairs at 2.53 Å.", "This is the lowest state found from 45 collinear starts. The list's distances and energies, per Mn, are from rougher runs with fewer k-points, on the structure relaxed from parallel spins. With the two compared states relaxed and with the full k-points, this state lies 45 meV per Mn below parallel spins. The list leaves out further states, from +4.0 up.", "This order ends lower than in the list, after a relaxation that strains the crystal by up to 3.4% and shifts atoms by up to 0.06 Å."]}}